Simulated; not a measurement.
{"formula": "CrBr3", "space_group": "R-3", "property": "the optical frequencies, with the atoms that move in each", "method": {"name": "lattice dynamics at Γ, starting from the crystal as relaxed in r²SCAN+D3", "program": "our DFT code", "run_in": "r²SCAN+D3", "as_run": ["Our DFT code calculated the vibrations at Γ from displacements in r²SCAN+D3, for the relaxed crystal, in its magnetic order."], "in_general": "The harmonic frequencies at the zone centre of the primitive cell are calculated in the ground state's own method and magnetic order, for a metal or an insulator. They leave out the longitudinal shift, anharmonicity and the rest of the zone, so they can't show that a crystal is stable. Against 15 or more crystals' measurements, r²SCAN's and HSE06's highest frequency was typically 2 or 3% off, more if soft. Our DFT code gives the force constants, or VASP the forces on displaced atoms, from which our own scripts take them. The scripts impose the crystal's symmetry and the acoustic sum rule, and find the modes.", "caveats": ["It is sometimes given in P3, a subgroup of this structure's R-3."]}, "notes": ["Our DFT code calculated the vibrations at Γ from displacements in r²SCAN+D3, for the relaxed crystal, in its magnetic order."], "caution": "Some of these results are doubtful; see the notes after them.", "structure": {"cell": {"a": 6.331, "c": 18.368}, "sites": [["Cr", "6c", 0, 0, 0.1664], ["Br", "18f", -0.0191, 0.3151, 0.0887]], "relaxed_in": "r²SCAN+D3", "starting_structure": "a measured one from the Crystallography Open Database"}, "values": {"lowest_optical_vibration_at_Γ_in_cm⁻¹": 74, "highest_vibration_at_Γ_without_the_longitudinal_shift_in_cm⁻¹": 305}, "notes_on_the_results": {"notes": ["Optical vibrations at Γ in cm⁻¹, each with the element that has the largest share of its kinetic energy: 74 (×2, 100% Br), 85 (97% Br), 107 (100% Br), 114 (×2, 96% Br), 121 (76% Br), 143 (×2, 89% Br), 149 (×2, 96% Br), 157 (×2, 100% Br), 182 (100% Br), 182 (100% Br), 235 (76% Cr), 253 (×2, 78% Cr), 276 (×2, 85% Cr), 305 (79% Cr). In a polar crystal these are the transverse frequencies.", "Each element's frequency in cm⁻¹, if one of its atoms moved in every primitive cell, all in step, with the other atoms held, as a root mean square over sites and directions: Cr 244 and Br 138. The root mean square of all the frequencies at Γ, with the three acoustic ones as zero, is 171 cm⁻¹."], "on_the_method": {"caveats": ["D3's coefficients change steeply with this crystal's size, which may have given it a false cell, energy, modulus or magnetic order."]}}, "run_times": {"this_calculation": ["Our DFT code, r²SCAN+D3 finite-difference Γ-point phonons with their ground state (8 atoms, 81 k-points, spin-polarised): 48 s on 16 vCPUs (AMD EPYC)."]}}